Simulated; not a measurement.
{"formula": "Na3HfV2Se6", "space_group": "C2/m", "property": "relaxed structure and formation energy", "method": {"name": "r²SCAN", "program": "dft", "known_error": "On compounds other than oxides and halides in our tests, it missed measured formation enthalpies by 0.06 eV per atom and volumes by 1.6% on average. Its competing phases and elements may have used any of our builds. Put on one zero, their energies agreed within 0.13 meV per atom in nine of ten, but about one magnetic run in fifty ended in another state."}, "notes": ["A learned potential took the relaxation's first steps, and DFT finished it. No distortion of lower symmetry was looked for, except any that an order of spins or orbitals brings, so the crystal may be unstable against one.", "The values with spin–orbit coupling rest on a further run, with no atom moved and the spins started along c. All the others leave it out.", "The hull is built from a list of measured and predicted phases of these elements, in the same method. Most of those were relaxed by a learned potential and then loosely by DFT, which in a few left the potential's cell as it was.", "In our tests the cohesive energies of 22 transition metals missed by 0.4 eV per atom on average, and a compound carries its elements' errors in proportion.", "A label such as Na1 counts that element's sites, in the structure's order.", "The formation energy is relative to bcc Na, hcp Hf, bcc V and trigonal Se.", "Our list of phases has no other structure of this formula, so none was compared.", "Its gap is called direct or indirect in the zone of the magnetic cell, which is twice as large as the crystal's primitive cell and folds its bands.", "r²SCAN can choose the wrong magnetic order, or give one to a crystal that really has none."], "caution": "Some of these results are doubtful; see the notes after them.", "structure": {"cell": {"a": 6.545, "b": 11.495, "c": 7.257, "beta": 107.71}, "sites": [["Na", "2a", 0, 0, 0], ["Na", "4g", 0, 0.3361, 0], ["Hf", "2d", 0, 0.5, 0.5], ["V", "4h", 0, 0.1721, 0.5], ["Se", "4i", 0.2311, 0, 0.7106], ["Se", "8j", 0.2422, 0.3323, 0.7167]], "relaxed_in": "r²SCAN", "before_relaxation": {"source": "a calculated one from the Alexandria database", "space_group": "C2/m", "cell": {"a": 6.612, "b": 11.455, "c": 7.314, "beta": 107.54}, "sites": [["Na", "2a", 0, 0, 0], ["Na", "4g", 0, 0.3356, 0], ["Hf", "2d", 0, 0.5, 0.5], ["V", "4h", 0, 0.1674, 0.5], ["Se", "4i", 0.2295, 0, 0.7111], ["Se", "8j", 0.241, 0.3298, 0.7119]]}}, "values": {"formation_energy_eV_per_atom": -1.339, "energy_above_hull_meV_per_atom": 0, "cohesive_energy_eV_per_atom": 4.18, "band_gap_eV": 0.43, "gap_is_direct": false, "least_direct_gap_eV": 0.44, "density_g_per_cm3": 5.26, "volume_Å3_per_atom": 21.67, "magnetic_order": "antiferromagnetic", "kind_of_order_is_decided_in_this_method": false, "net_moment_μB_per_formula_unit": 0.0, "formation_energy_with_spin_orbit_eV_per_atom": -1.337, "band_gap_with_spin_orbit_eV": 0.41, "dimensions_of_bonding": 3, "is_polar": false, "nearest_neighbours_Å": {"V–Se": 2.62, "Hf–Se": 2.66, "Na–Se": 2.94}, "neighbours": {"Na1": "6 Se (2 at 2.94 and 4 at 2.95 Å) [NaSe₆ octahedron, angles 79 to 101°]", "Na2": "6 Se (4 at 2.95 and 2 at 2.97 Å) [NaSe₆ octahedron, angles 80 to 101°]", "Hf": "6 Se (2 at 2.66 and 4 at 2.68 Å) [HfSe₆ octahedron]", "V": "6 Se (2 at 2.62, 2 at 2.63 and 2 at 2.67 Å) [VSe₆ octahedron, angles 84 to 92°]", "Se1": "1 Hf at 2.66 Å, 2 V at 2.67 Å and 3 Na (1 at 2.94 and 2 at 2.97 Å)", "Se2": "2 V at 2.62 and 2.63 Å, 1 Hf at 2.68 Å and 3 Na at 2.95 Å"}, "shortest_distances_of_other_pairs_Å": {"V–V": 3.73, "Na–Na": 3.77, "Hf–V": 3.77}, "lowest_mixture_of_other_formulas": [{"formula": "Na2HfSe3", "space_group": "C2/m", "share_of_atoms": 0.5, "formation_energy_eV_per_atom": -1.535, "structure_is_by_analogy": true}, {"formula": "NaVSe2", "space_group": "C2/m", "share_of_atoms": 0.333, "formation_energy_eV_per_atom": -1.151, "structure_is_by_analogy": true}, {"formula": "VSe", "space_group": "P6_3/mmc", "share_of_atoms": 0.167, "formation_energy_eV_per_atom": -1.059, "structure_is_from": "the Materials Project"}], "energy_above_that_mixture_meV_per_atom": -11}, "notes_on_the_results": {"notes": ["The lowest orders lie so close that the rougher and the final runs rank them differently, so the kind of order isn't decided.", "Through its 6 Se, each Na shares edges with 6 Na, 2 Hf and 4 V, and corners with 2 Hf and 4 V. Through its 6 Se, Hf shares edges with 6 Na and 6 V, and corners with 6 Na. Through its 6 Se, V shares edges with 6 Na, 3 Hf and 3 V, and corners with 6 Na.", "The relaxed crystal is itself among the listed phases, one from Alexandria.", "In its magnetic order, a distortion strains the crystal by up to 0.9% and shifts atoms by up to 0.10 Å, which is averaged out in the structure that is given. Before that averaging, V has 6 Se at 2.58 to 2.68 Å.", "Without a U, the gap in r²SCAN of a compound with moments on an open d shell can be several times too narrow."]}, "run_times": {"relaxation_and_ground_state": ["The learned potential PET-OMat, first guess at the structure, which DFT may not use (12 atoms): 8 s on 4 vCPUs (Intel Xeon).", "r²SCAN single point, 2 runs (12 atoms): 26 s (180 k-points, light settings) and 29 s (36 k-points, spin-polarised) on 4 vCPUs (Intel Xeon).", "r²SCAN single point, 24 runs (spin-polarised): from 17 s (12 atoms, 180 k-points, light settings) to 2.5 min (48 atoms, 72 k-points, light settings) on 16 vCPUs, summing to 24 min.", "r²SCAN relaxation, 5 runs (spin-polarised): from 43 s (12 atoms, 180 k-points, 6 steps) to 4.5 min (48 atoms, 48 k-points, 6 steps) on 16 vCPUs, summing to 10 min.", "r²SCAN single point with band energies, 3 runs (24 atoms, spin-polarised): from 53 s (32 k-points, bands at 13 k-points) to 3.5 min (96 k-points, bands at 144 k-points) on 16 vCPUs (Intel Xeon), summing to 6.8 min.", "r²SCAN+SOC single point with band energies (24 atoms, 32 k-points, bands at 13 k-points): 1.8 min on 16 vCPUs (Intel Xeon).", "Together these used 12 vCPU-hours."]}}